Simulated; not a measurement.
{"formula": "TaFeNiRu", "space_group": "Pmmm", "property": "optical response and colour of a metal", "method": {"name": "r²SCAN", "program": "dft", "known_error": "In our tests on 21 metals, its reflectance near 633 nm missed the measured one by 4 percentage points in the median, but by 19 to 28 in copper, TiN and AuAl₂, and in an earlier test by 38 in VN."}, "notes": ["The spectrum is that of independent particles, without local fields or spin–orbit coupling. The free electrons' damping isn't calculated, but taken as 0.1 eV. The transitions between bands are smeared by 0.1 eV, and their lifetimes, which would smooth peaks and dips, are left out.", "A reflectance is a flat surface's at normal incidence, and the colour is that of its mirror reflection in daylight. They and ε are means over polarisations. The film is free-standing and has that mean ε, and the sunlight is AM1.5G. The sphere is far smaller than the wavelength, and a value for a range is a mean over photon energy.", "These are the figures of the magnetic order that is given, and can change much with that order. The plasma energy and colour can be far off if the moments are false.", "The lowest plasmon is taken as the first energy at which ε₁ rises through zero with an ε₂ under 2, or under 5 if that zero is sharp. The strongest peak of energy loss can lie far higher. Over 8 eV ε₁ often grazes zero, so the plasmon can be many eV wide, and another zero could have counted. Its energy hasn't been tested against measurement.", "The remaining notes are on the crystal's structure and ground state.", "r²SCAN puts the magnetic metals Cr, Fe and Co too low in energy beside many of their compounds, so one that has been made can seem unstable, most of all where that element is among its competing phases.", "r²SCAN can give a metal moments that are too large, or that the real one lacks, and can choose the wrong order."], "structure": {"cell": {"a": 3.619, "b": 3.78, "c": 3.893}, "sites": [["Ta", "1a", 0, 0, 0], ["Fe", "1g", 0, 0.5, 0.5], ["Ni", "1d", 0.5, 0, 0.5], ["Ru", "1f", 0.5, 0.5, 0]], "relaxed_in": "r²SCAN", "starting_structure": "a calculated one from the Alexandria database"}, "values": {"unscreened_plasma_energy_of_free_electrons_eV": 4.77, "least_unscreened_plasma_energy_over_polarisations_eV": 4.44, "polarisation_of_plasmon_and_onset": "along a", "lowest_plasmon_eV": 16.07, "interband_onset_eV": null, "reflectance_percent": {"450 nm": 62, "550 nm": 62, "633 nm": 62, "650 nm": 61}, "permittivity_at_633_nm": {"ε1": 12, "ε2": 42}, "interband_ε2": {"0.5 eV": 32, "0.75 eV": 29, "1 eV": 29, "1.25 eV": 33, "1.5 eV": 31, "2 eV": 41, "3 eV": 25, "5 eV": 11}, "colour_CIELAB": {"L*": 83, "a*": 0, "b*": 0, "C*": 0}, "sunlight_absorbed_by_an_opaque_piece_percent": 40, "daylight_through_a_10_nm_film_percent": 10, "width_of_hyperbolic_range_eV": 0.0, "absorption_of_a_small_sphere_in_water_um2_per_um3": {"400 to 700 nm": 8.1, "700 to 1350 nm": 3.2}, "mean_interband_ε2_from_800_to_2500_nm": 30}, "ground_state": {"method": "r²SCAN", "program": "dft", "energy_above_hull_meV_per_atom": 81, "magnetic_order": "ferromagnetic"}, "notes_on_the_results": {"notes": ["The free electrons' plasma energy is 4.77 eV (5.1 along a, 4.4 along b and 4.8 along c). The plasmon is given for light polarised along a, where the crystal conducts best. That polarisation's ε₁ first rises through zero at 0.82 eV, but with an ε₂ of 26 that is too damped to count as a plasmon. The lowest zero that is sharp, or has little loss, is the plasmon at 16.07 eV.", "Up to 8 eV, the mean ε₂ of the transitions between bands has a local peak of 41 at 2.0 eV. For light polarised along a, the ε₂ of the transitions between bands is already over 1 at 0.3 eV, the lowest energy that is looked at, so no onset is given. A clear window, in which it stays under 1 just above the plasmon, is looked for only where the plasmon lies under 5 eV.", "The absorption of a small sphere of it in water has no strong, clear peak between 0.5 and 5 eV, but rises to 42 μm² per μm³ by 5 eV. The sphere's plasmon needs ε₁ near −3.5 and a small ε₂.", "From 2.18 eV to 2.59 eV, ε₁ is negative for one polarisation and positive for another, and that is the widest of several such stretches. But to count as hyperbolic it has to be larger in size than ε₂ in both, and no such range is 0.05 eV wide. Within that stretch it comes nearest at 2.44 eV, where ε is 2.3 + 37i along a, 4.4 + 39i along b and −3.3 + 29i along c."]}, "run_times": {"this_property": ["r²SCAN single point with independent-particle optics (4 atoms, 3,744 k-points, 1,872-point k-mesh for the optics, 71 bands, k·p interpolation between the k-points, spin-polarised): 55 s on 16 vCPUs (AMD EPYC)."]}}